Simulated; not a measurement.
{"material": "amorphous Ge₂₆Te₃₉Se₃₅", "family": "selector and phase-change alloys", "design": {"base": "Ge", "second": "Se", "second_percent": 35, "third": "Te", "third_percent": 39, "fourth": null, "fourth_percent": 0}, "nominal_atomic_percent": {"Ge": 26.0, "Se": 35.0, "Te": 39.0}, "method": "One cell of this glass, which learned potentials quenched from the melt and DFT then relaxed. One cell's values scatter about the glass's. The melts were cooled under a load, which was chosen to bring six trial glasses near their measured densities. So fast a quench leaves more disorder than a real glass has, and the composition may really crystallise or unmix. VASP then calculated the cells in r²SCAN+rVV10 at one k-point, without spin. A cell counts as relaxed if no force is over 0.15 eV/Å. A learned potential proposes how the ions follow a strain or a field, and directions in which it slides are pinned. That can leave one cell's modulus a fifth too high. The moduli are Voigt's averages, an upper bound. Neighbours are counted within 0.4 Å of the sum of their covalent radii but not across four-membered rings, and their means are over the atoms. The mean bond length averages each kind of bond's median. The formation energy is from the elements' crystals and molecules, whose runs had their own cutoff and k-meshes, with no correction. The electrons' responses are plain r²SCAN's. The spectrum is of independent electrons on a finer mesh, with the empty bands raised by HSE06's shift. Tauc's line is fitted where α is 100,000 to 400,000 per cm. The index is at 1550 nm, from that spectrum alone. The index leaves out the defects' absorption, below the Tauc gap or under 0.25 eV in r²SCAN. A nearly gapless cell's index can be a fifth from the others'.", "check_against_measurements": {"summary": "Against measurements on chalcogenide films and glasses, this method's mean error, and its root-mean-square error in a change, were: density 3% low and 4% (32 cases, and 1 with no value); Young's modulus 14% low and 20% (32 cases); index 7% high and 11% (18 cases); dielectric constant κ 4% high and 24% (8 cases, and 2 with no value); Tauc gap 22% low and 29% (27 cases). Over amorphous materials of all sorts, they were 1% high and 2% for 50 bond lengths, and 1% high and 13% for 53 coordination numbers. Between like materials the Tauc gap did no better than predicting no change. There were too few cases to judge dielectric constant κ. No formation energy or thermal conductivity was compared.", "properties": {"density": {"bar": "met", "least_change_taken_as_resolved": "10%"}, "Young's modulus": {"bar": "missed, with an error in a change of 20%, against a bar of 13% and 44% for predicting no change", "least_change_taken_as_resolved": "22%"}, "refractive index": {"bar": "missed, with an error in a change of 11%, against a bar of 3.5% and 22% for predicting no change", "least_change_taken_as_resolved": "13%"}, "mean bond length": {"bar": "missed, with an error in a change of 2.7% among films, against a bar of 2% and 22% for predicting no change", "least_change_taken_as_resolved": "4%"}, "mean coordination number": {"bar": "missed, with an error in a change of 13% (15% among films), against a bar of 10% and 69% for predicting no change", "least_change_taken_as_resolved": "17%"}}, "failed": {"Tauc gap, between like materials": "an error in a change of 29%, against a bar of 9% and 24% for predicting no change"}}, "atoms_in_the_cell": {"Ge": 26, "Se": 35, "Te": 39}, "density_g_per_cm3": 4.844, "youngs_modulus_gpa": 17.31, "mean_coordination": 2.52, "mean_bond_length_angstrom": 2.519, "formation_energy_ev_per_atom": -0.07, "bulk_modulus_gpa": 12.829, "shear_modulus_gpa": 6.788, "failures": [], "structure_from_the_learned_potential": {"cubic_cell_side_angstrom": 14.748, "positions_angstrom": {"Ge": [[13.098, 12.762, 1.822], [5.37, 10.912, 7.967], [6.629, 4.164, 13.542], [12.682, 11.96, 10.295], [5.031, 2.443, 12.76], [12.948, 6.85, 13.266], [10.677, 9.672, 7.306], [11.073, 14.644, 14.166], [4.231, 5.414, 11.435], [6.534, 10.26, 1.232], [13.061, 10.36, 7.255], [2.859, 5.879, 4.673], [2.404, 12.163, 1.792], [4.259, 13.448, 6.312], [2.106, 1.308, 7.653], [4.745, 6.827, 7.745], [9.493, 2.409, 8.341], [4.278, 11.539, 13.443], [1.783, 3.775, 13.789], [14.456, 10.843, 4.562], [5.114, 7.927, 2.652], [13.365, 5.197, 1.087], [7.741, 9.441, 4.838], [8.483, 1.228, 13.114], [9.943, 12.918, 9.019], [14.585, 4.117, 6.871]], "Se": [[0.298, 3.481, 11.965], [12.023, 4.771, 13.921], [10.247, 0.142, 11.971], [8.819, 3.552, 12.889], [4.328, 4.071, 4.841], [13.546, 12.408, 6.109], [13.083, 10.559, 2.671], [3.363, 6.855, 9.777], [3.002, 6.893, 2.486], [6.324, 8.64, 7.936], [6.341, 12.323, 6.297], [1.025, 0.952, 5.532], [4.418, 13.515, 2.04], [14.055, 10.275, 9.377], [9.075, 0.543, 0.604], [3.043, 5.764, 13.479], [6.402, 12.086, 14.488], [14.08, 12.712, 12.048], [14.028, 7.428, 0.581], [12.175, 13.738, 8.769], [10.424, 11.336, 10.807], [3.194, 13.552, 12.839], [5.176, 10.281, 3.202], [4.3, 3.18, 10.638], [14.239, 8.855, 5.86], [2.969, 10.377, 0.288], [3.279, 1.986, 14.274], [9.17, 11.519, 7.223], [6.02, 8.1, 0.419], [6.383, 6.118, 12.168], [4.42, 0.721, 7.592], [3.121, 7.65, 6.237], [11.244, 8.355, 12.503], [3.055, 11.669, 7.53], [12.959, 1.26, 14.677]], "Te": [[6.195, 3.971, 1.352], [12.931, 5.969, 7.528], [10.461, 2.858, 2.04], [0.353, 5.162, 4.536], [11.37, 12.145, 14.723], [12.332, 0.015, 3.293], [6.186, 0.187, 12.514], [0.723, 3.679, 1.393], [8.224, 0.157, 8.989], [8.837, 10.557, 2.456], [9.896, 2.69, 5.736], [9.153, 7.839, 13.862], [5.758, 4.413, 7.077], [6.378, 11.706, 10.261], [8.577, 4.951, 2.234], [14.566, 6.99, 11.233], [0.6, 13.829, 1.001], [6.865, 6.976, 4.223], [13.587, 1.705, 6.694], [14.075, 10.586, 13.477], [11.918, 4.956, 3.252], [8.107, 14.083, 3.88], [10.272, 8.304, 5.176], [8.974, 6.289, 7.37], [1.317, 8.978, 12.485], [8.03, 4.428, 9.337], [10.189, 8.281, 1.585], [2.947, 12.889, 10.237], [11.824, 2.364, 9.571], [2.216, 10.889, 4.039], [10.527, 13.406, 4.921], [1.93, 3.828, 8.322], [10.086, 8.052, 9.239], [11.985, 5.045, 9.965], [0.884, 14.51, 9.454], [3.901, 0.109, 4.112], [14.368, 1.083, 12.425], [4.787, 9.836, 11.534], [7.421, 1.844, 5.087]]}}, "structure_relaxed_by_dft": {"cubic_cell_side_angstrom": 14.889, "positions_angstrom": {"Ge": [[13.212, 12.788, 1.775], [5.361, 11.09, 8.024], [6.664, 4.216, 13.67], [12.942, 12.114, 10.289], [5.087, 2.473, 12.893], [13.13, 6.931, 13.338], [10.747, 9.632, 7.434], [11.244, 14.796, 14.293], [4.243, 5.434, 11.519], [6.521, 10.319, 1.266], [13.117, 10.35, 7.286], [2.843, 6.068, 4.809], [2.396, 12.197, 1.831], [4.375, 13.653, 6.316], [2.095, 1.343, 7.71], [4.693, 7.049, 7.88], [9.748, 2.324, 8.631], [4.281, 11.596, 13.57], [1.816, 3.744, 13.873], [14.463, 10.848, 4.512], [5.209, 7.978, 2.788], [13.549, 5.238, 1.003], [7.867, 9.615, 4.872], [8.617, 1.263, 13.332], [10.162, 13.012, 9.071], [14.653, 4.21, 6.867]], "Se": [[0.277, 3.41, 12.098], [12.137, 4.874, 14.005], [10.339, 0.145, 12.127], [8.883, 3.602, 13.096], [4.458, 4.35, 4.976], [13.455, 12.384, 6.051], [13.169, 10.56, 2.557], [3.328, 6.911, 9.898], [3.082, 6.955, 2.594], [6.321, 8.821, 8.175], [6.45, 12.506, 6.409], [1.054, 1.031, 5.566], [4.418, 13.537, 2.101], [14.244, 10.375, 9.353], [9.264, 0.53, 0.652], [3.039, 5.767, 13.55], [6.381, 12.155, 14.678], [14.401, 12.8, 12.024], [14.43, 7.382, 0.413], [12.365, 13.87, 8.751], [10.703, 11.524, 10.897], [3.323, 13.661, 12.855], [5.177, 10.357, 3.249], [4.273, 3.177, 10.769], [14.278, 8.868, 5.832], [2.929, 10.445, 0.262], [3.317, 1.961, 14.379], [9.336, 11.576, 7.335], [6.057, 8.126, 0.513], [6.402, 6.147, 12.247], [4.432, 0.846, 7.556], [3.061, 7.857, 6.374], [11.483, 8.611, 12.835], [3.102, 11.921, 7.508], [13.141, 1.26, 14.836]], "Te": [[6.323, 4.157, 1.362], [12.795, 5.906, 7.514], [10.728, 2.805, 2.183], [0.385, 5.258, 4.549], [11.565, 12.274, 14.725], [12.482, 14.76, 3.312], [6.318, 0.23, 12.767], [0.723, 3.66, 1.329], [8.388, 0.048, 9.096], [8.897, 10.668, 2.366], [10.048, 2.789, 6.035], [9.303, 7.889, 13.948], [5.71, 4.663, 7.236], [6.278, 11.887, 10.371], [8.843, 4.91, 2.1], [14.612, 7.035, 11.202], [0.605, 13.876, 1.046], [7.015, 7.128, 4.375], [13.699, 1.815, 6.469], [14.249, 10.64, 13.375], [12.098, 5.049, 3.192], [8.067, 14.491, 3.969], [10.285, 8.307, 5.281], [8.537, 6.313, 7.827], [1.324, 8.978, 12.416], [8.19, 4.267, 9.654], [10.09, 8.263, 1.641], [3.147, 13.199, 10.226], [12.096, 2.405, 9.859], [2.104, 10.898, 4.058], [10.469, 13.614, 4.89], [1.854, 3.888, 8.358], [10.055, 8.11, 9.445], [12.025, 5.109, 10.072], [0.895, 14.68, 9.491], [3.902, 0.087, 4.109], [14.584, 1.024, 12.652], [4.987, 9.875, 11.744], [7.557, 2.055, 5.338]]}}, "run_times": ["melt and quench on a learned NEP in LAMMPS, and an anneal on PET-MAD-S 1.6, 6 runs (100 atoms): 1,046 to 1,864 s each on 4 vCPUs (AMD EPYC).", "r²SCAN+rVV10 relaxation in VASP, 6 runs (100 atoms): 862 to 1,329 s each on 16 vCPUs (AMD EPYC, Intel Xeon).", "r²SCAN response to a field in VASP, with no result, 3 runs: 167 to 11,402 s each on 16 vCPUs (AMD EPYC, Intel Xeon).", "r²SCAN+rVV10 elastic constants in VASP, 6 runs (100 atoms): 848 to 1,336 s each on 16 vCPUs (AMD EPYC, Intel Xeon).", "HSE06 levels in VASP, 4 runs (100 atoms): 193 to 292 s each on 16 vCPUs (AMD EPYC, Intel Xeon).", "r²SCAN optical spectrum in VASP, 4 runs (100 atoms): 697 to 1,085 s each on 16 vCPUs (AMD EPYC, Intel Xeon).", "r²SCAN response to a field in VASP (100 atoms): 1,621 s on 16 vCPUs (Intel Xeon).", "r²SCAN+rVV10 force constants in VASP (100 atoms): 823 s on 16 vCPUs (Intel Xeon)."]}